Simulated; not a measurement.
{"formula": "Sr2Pt4AgGe3", "space_group": "P-4m2", "property": "plasma frequency and Fermi velocity", "method": {"name": "r²SCAN", "program": "The DFT code and BoltzTraP2 26.3.1", "known_error": "In our tests on 28 metals, its plasma frequencies missed the measured ones by 13% in the median and were mostly too high, most of all in the magnets Fe and FeSn, at 1.7 and 2.6 times the measured."}, "notes": ["BoltzTraP2 interpolated the bands from 252 irreducible k-points. The sums over the Fermi surface are at 300 K, without spin–orbit coupling. The plasma frequency is Drude's, unscreened. All electrons are taken to have one mean free path λ, which isn't calculated. Correlations that make electrons heavier are left out."], "structure": {"cell": {"a": 4.409, "c": 10.337}, "sites": [["Sr", "2g", 0, 0.5, 0.2523], ["Pt", "1a", 0, 0, 0], ["Pt", "1b", 0.5, 0.5, 0], ["Pt", "2g", 0, 0.5, 0.6433], ["Ag", "1c", 0.5, 0.5, 0.5], ["Ge", "1d", 0, 0, 0.5], ["Ge", "2g", 0, 0.5, 0.8792]], "relaxed_in": "r²SCAN", "starting_structure": "a calculated one from the Alexandria database"}, "values": {"plasma_frequency_eV": 4.5, "rms_fermi_velocity_1e5_m_per_s": 5.86, "resistivity_times_mean_free_path_1e-16_ohm_m2": 14.6, "lowest_plasma_frequency_eV": 3.64, "highest_plasma_frequency_eV": 4.88, "resistivity_times_mean_free_path_along_best_axis_1e-16_ohm_m2": 12.2, "resistivity_times_mean_free_path_along_worst_axis_1e-16_ohm_m2": 24.3}, "ground_state": {"method": "r²SCAN", "program": "dft", "energy_above_hull_meV_per_atom": 40, "magnetic_order": "none"}, "notes_on_the_results": {"notes": ["The plasma frequency is 4.88 eV in the ab plane and 3.64 along c, with a root mean square of 4.50. On their own k-mesh, these sums have 0.46 states per eV and atom at the Fermi level.", "The resistivity times λ is 12.2 × 10⁻¹⁶ Ω m² in the ab plane and 24.3 along c, with a harmonic mean of 14.6."]}, "run_times": {"this_property": ["r²SCAN single point with band energies (10 atoms, 256 k-points, bands at 50 k-points): 39 s on 4 vCPUs (AMD EPYC).", "r²SCAN single point with band energies, 4 runs (10 atoms, 256 k-points): from 16 s (bands at 115 k-points) to 41 s (bands at 320 k-points) on 16 vCPUs (AMD EPYC), summing to 1.8 min.", "BoltzTraP2, band interpolation and Boltzmann transport, 3 runs (10 atoms, 7 bands): from 5 s (50 irreducible k-points) to 6 s (252 irreducible k-points) on 4 vCPUs (AMD EPYC), summing to 17 s.", "Together these used 32 vCPU-minutes."]}}